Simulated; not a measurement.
{"formula": "Ra2YV3O8", "space_group": "Cmmm", "property": "effective masses", "method": {"name": "r²SCAN+U without spin–orbit coupling or phonons, as the bare bands' conductivity masses, averaged over each edge's carriers at 300 K", "program": "The DFT code and BoltzTraP2 26.3.1"}, "notes": ["A carrier's mass is the harmonic mean over directions.", "The distance to the next band is the least at one k-point, among the states within 0.1 eV of the edge.", "The moments are held in their order, which a real crystal may have lost at 300 K. Another order, even of nearly the same energy, can halve or double a heavy mass.", "These masses can depend strongly on the U, and with the same U two codes differed by a quarter in one of our tests. Real carriers in such a crystal may hop as small polarons, which are left out.", "The remaining notes are on the crystal's structure and ground state.", "Nearly all the compounds of Ra from which the hull is built are copies of like elements' compounds, so a missing competing phase is likelier than usual.", "In our tests on oxides, the gap in r²SCAN with a U missed measured ones by 0.5 eV on average, and was about as often too wide as too narrow.", "r²SCAN+U can choose the wrong magnetic order, or give one to a crystal that really has none.", "With a U, an order of the d orbitals can distort a crystal far more than it really does."], "caution": "Some of these results are doubtful; see the notes after them.", "values": {"electron_mass_mₑ": 0.97, "electron_masses_by_direction_mₑ": {"along a": 0.67, "along b": 0.89, "along c": 2.1}, "electron_density_of_states_mass_mₑ": 0.99, "effective_density_of_conduction_states_at_300_K_per_cm3": 2.5e+19, "distance_to_the_next_conduction_band_of_its_spin_eV": 0.61, "hole_mass_mₑ": 3.1, "hole_masses_by_direction_mₑ": {"along a": 1.9, "along b": 3.1, "along c": 9.4}, "hole_density_of_states_mass_mₑ": 3.4, "effective_density_of_valence_states_at_300_K_per_cm3": 1.6e+20, "distance_to_the_next_valence_band_of_its_spin_eV": 0.0}, "structure": {"cell": {"a": 5.607, "b": 5.652, "c": 11.881}, "sites": [["Ra", "4k", 0, 0, 0.3314], ["Y", "2a", 0, 0, 0], ["V", "2c", 0.5, 0, 0.5], ["V", "4l", 0, 0.5, 0.1574], ["O", "4f", 0.25, 0.25, 0.5], ["O", "4l", 0, 0.5, 0.3127], ["O", "8m", 0.25, 0.25, 0.1166]], "relaxed_in": "r²SCAN+U (U = 1 eV on V)", "starting_structure": "a guess, made by putting other elements into another crystal's structure, with its cell estimated from like compounds, by learned potentials and a fit to DFT's volumes"}, "ground_state": {"method": "r²SCAN+U", "program": "dft", "energy_above_hull_meV_per_atom": 77, "magnetic_order": "antiferromagnetic"}, "notes_on_the_results": {"notes": ["The gap of these bands, 0.16 eV, is well under HSE06's, 1.18, but HSE06 can overstate the gaps of such compounds, so either may be the nearer.", "The real crystal may be a metal, without these band edges.", "The magnetic cell is twice as large as the crystal's primitive cell. That folds the bands, so the next band can be the same one, brought from another wavevector.", "The remaining notes are on the crystal's structure and ground state.", "The crystal's structure is within 0.1 Å of space group P4/mmm.", "The crystal's relaxation began in space group P4/mmm with 14 atoms in the primitive cell, and didn't keep that symmetry.", "The lowest calculated mixture of competing phases rests on the fitted energy of V, with which that metal's compounds are usually off by 0.1 eV for each of its atoms, and seldom by over 0.3. Alloys and other metal-rich compounds of V are left out in r²SCAN+U, and one of them might lower the mixture.", "The ground state's band edges weren't searched for again with spin–orbit coupling, so its gap with that may be too wide."], "on_the_method": {"known_error": "We have no test on magnets or on bands as narrow as its holes', whose masses depend strongly on the functional and the U, and whose real carriers often hop as small polarons."}}, "run_times": {"this_property": ["r²SCAN+U single point with band energies, 5 runs (28 atoms, 100 k-points, spin-polarised): from 78 s (bands at 34 k-points) to 5.9 min (bands at 320 k-points) on 16 vCPUs (Intel Xeon), summing to 18 min.", "BoltzTraP2, band interpolation and Boltzmann transport (28 atoms, 12 bands, 335 irreducible k-points): 6 s on 4 vCPUs (AMD EPYC).", "Together these used 4.8 vCPU-hours."]}}